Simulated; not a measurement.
{"formula": "BaCu2Si2O7", "space_group": "Pnma", "property": "surface energy and band edges", "of": {"face": "(1 0 0)", "termination": "2 O, with O at 0.59 Å, half a plane of Ba2Si4 at 1.27 Å, 2 O at 1.75 Å, 2 O at 2.41 Å and 2 Cu at 2.78 Å beneath it as cut"}, "method": {"name": "r²SCAN on a slab", "program": "dft"}, "notes": ["The cut isn't flat, but goes round some atoms.", "The cut breaks 8.8 Cu–O (1.95 to 1.97 Å) and 6.6 Ba–O (2.72 to 2.88 Å) bonds per nm², for the two new faces together.", "The slab is bare and stoichiometric. A learned potential (PET-OMat) chose its cut and starting positions, from which r²SCAN relaxed it, with its middle held.", "The remaining notes are on the crystal's structure and ground state.", "r²SCAN can choose the wrong magnetic order, or give one to a crystal that really has none."], "caution": "Some of these results are doubtful; see the notes after them.", "structure": {"cell": {"a": 6.854, "b": 13.147, "c": 6.939}, "sites": [["Ba", "4c", 0.0108, 0.25, 0.0393], ["Cu", "8d", 0.2241, 0.5037, 0.7882], ["Si", "8d", 0.0002, 0.634, 0.4774], ["O", "4c", 0.4044, 0.25, 0.9894], ["O", "8d", 0.0729, 0.1162, 0.7412], ["O", "8d", 0.1695, 0.1332, 0.3596], ["O", "8d", 0.1818, 0.5575, 0.5294]], "relaxed_in": "r²SCAN", "starting_structure": "a measured one from the Crystallography Open Database", "slab": {"atoms": 144, "thickness_A": 20.6, "surface_cell": {"a": 6.94, "b": 13.15, "gamma": 90.0}}}, "values": {"surface_energy_J_per_m2": null, "ionisation_energy_eV": null, "electron_affinity_eV": null}, "ground_state": {"method": "r²SCAN", "program": "dft", "energy_above_hull_meV_per_atom": 6, "magnetic_order": "antiferromagnetic"}, "notes_on_the_results": {"notes": ["More than 3.5 Å below the face, neighbouring atoms move 0.6 Å against each other as the slab relaxes, so it may no longer be a piece of this crystal. So its figures are unreliable, and none is given as a value.", "The remaining notes are on the crystal's structure and ground state.", "Without a U, the gap in r²SCAN of a compound with moments on an open d shell can be several times too narrow."], "on_the_method": {"known_error": "None applies, since it gives no value."}}, "run_times": {"this_property": ["The learned potential PET-OMat, first guess at the structure, which DFT may not use (48 atoms): 11 s on 4 vCPUs (Intel Xeon).", "The learned potential PET-OMat, screening and relaxations of candidate slabs, 4 runs: from 4.4 min (at most 96 atoms, 1 face) to 19 min (at most 200 atoms, 7 faces) on 16 vCPUs (AMD EPYC), summing to 37 min.", "r²SCAN relaxation in a fixed cell, 10 runs (spin-polarised, cell with vacuum): from 2.3 min (96 atoms, 6 k-points, 6 steps) to 8.6 min (144 atoms, 8 k-points, 7 steps) on 16 vCPUs (AMD EPYC), summing to 51 min.", "r²SCAN single point, 19 runs (spin-polarised): from 23 s (96 atoms, 2 k-points, cell with vacuum) to 6.8 min (144 atoms, 15 k-points, cell with vacuum) on 16 vCPUs (AMD EPYC), summing to 41 min.", "r²SCAN single point with band energies, 6 runs (spin-polarised): from 29 s (48 atoms, 18 k-points, bands at 1 k-point) to 11 min (144 atoms, 15 k-points, bands at 14 k-points, cell with vacuum) on 16 vCPUs (AMD EPYC), summing to 48 min.", "HSE06 single point with band energies (48 atoms, 18 k-points, bands at 4 k-points, spin-polarised): 2.3 min on 32 vCPUs (AMD EPYC).", "HSE06 single point, 4 runs (96 atoms, spin-polarised, cell with vacuum): from 3.0 min (2 k-points) to 21 min (6 k-points) on 16 vCPUs (AMD EPYC), summing to 32 min.", "Together these used 57 vCPU-hours.", "These runs were for 5 cuts of its faces together."]}}